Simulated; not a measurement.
{"formula": "Ti3InH", "space_group": "Pm-3m", "property": "optical response and colour of a metal", "method": {"name": "r²SCAN", "program": "dft", "known_error": "In our tests on 21 metals, its reflectance near 633 nm missed the measured one by 4 percentage points in the median, but by 19 to 28 in copper, TiN and AuAl₂, and in an earlier test by 38 in VN."}, "notes": ["The spectrum is that of independent particles, without local fields or spin–orbit coupling. The free electrons' damping isn't calculated, but taken as 0.1 eV. The transitions between bands are smeared by 0.1 eV, and their lifetimes, which would smooth peaks and dips, are left out.", "A reflectance is a flat surface's at normal incidence, and the colour is that of its mirror reflection in daylight. They and ε are means over polarisations. The film is free-standing and has that mean ε, and the sunlight is AM1.5G. The sphere is far smaller than the wavelength, and a value for a range is a mean over photon energy.", "These are the figures of the magnetic order that is given, and can change much with that order. The plasma energy and colour can be far off if the moments are false. Its magnetic order, with its orbitals, has less symmetry than the structure, and so adds to any difference between polarisations. Domains, or warmth, would average that part out.", "The lowest plasmon is taken as the first energy at which ε₁ rises through zero with an ε₂ under 2, or under 5 if that zero is sharp. The strongest peak of energy loss can lie far higher."], "caution": "The crystal's structure or ground state is in some doubt; see the notes after the results.", "structure": {"cell": {"a": 4.176}, "sites": [["Ti", "3c", 0, 0.5, 0.5], ["In", "1a", 0, 0, 0], ["H", "1b", 0.5, 0.5, 0.5]], "relaxed_in": "r²SCAN", "starting_structure": "a calculated one, made by putting other elements into a structure from the Materials Project or the Crystallography Open Database and relaxing it with the learned potential PET-OMat"}, "values": {"unscreened_plasma_energy_of_free_electrons_eV": 2.04, "polarisation_of_plasmon_and_onset": "in the direction in which the crystal conducts best", "lowest_plasmon_eV": 6.27, "interband_onset_eV": null, "reflectance_percent": {"450 nm": 47, "550 nm": 56, "633 nm": 56, "650 nm": 56}, "permittivity_at_633_nm": {"ε1": -1.7, "ε2": 21}, "interband_ε2": {"0.5 eV": 73, "0.75 eV": 45, "1 eV": 38, "1.25 eV": 32, "1.5 eV": 29, "2 eV": 21, "3 eV": 13, "5 eV": 9.5}, "plasmonic_quality_−ε1/ε2_at_633_nm": 0.08, "colour_CIELAB": {"L*": 79, "a*": -1, "b*": 8, "C*": 8}, "sunlight_absorbed_by_an_opaque_piece_percent": 43, "daylight_through_a_10_nm_film_percent": 26, "width_of_hyperbolic_range_eV": null, "absorption_of_a_small_sphere_in_water_um2_per_um3": {"400 to 700 nm": 17, "700 to 1350 nm": 4.8}, "mean_interband_ε2_from_800_to_2500_nm": 40}, "ground_state": {"method": "r²SCAN", "program": "dft", "energy_above_hull_meV_per_atom": 0, "magnetic_order": "antiferromagnetic"}, "notes_on_the_results": {"notes": ["The free electrons' plasma energy is 2.04 eV (2.4 along c, 1.8 along b and 1.8 along a). The plasmon is given for light polarised in the direction in which the crystal conducts best. That polarisation's ε₁ first rises through zero at 0.35 eV, but with an ε₂ of 112 that is too damped to count as a plasmon. The lowest zero that is sharp, or has little loss, is the plasmon at 6.27 eV.", "Up to 8 eV, the mean ε₂ of the transitions between bands has a local peak of 9.5 at 5.0 eV. For light polarised in the direction in which the crystal conducts best, the ε₂ of the transitions between bands is already over 1 at 0.3 eV, the lowest energy that is looked at, so no onset is given. A clear window, in which it stays under 1 just above the plasmon, is looked for only where the plasmon lies under 5 eV.", "At 633 nm, depending on the polarisation, the reflectance runs from 54 to 57%, a contrast of 4 points by the unrounded values.", "Between 0.5 and 5 eV, a small sphere of it in water absorbs with its most prominent peak at 4.29 eV, where its cross-section for each volume is 65 μm² per μm³ and ε is −1.3 + 5.8i for the polarisation that absorbs most. The sphere's plasmon needs ε₁ near −3.5 and a small ε₂.", "From 0.46 eV to 1.51 eV, ε₁ is negative for one polarisation and positive for another, and that is the widest of several such stretches. But to count as hyperbolic it has to be larger in size than ε₂ in both, and no such range is 0.05 eV wide. Within that stretch it comes nearest at 0.75 eV, where ε is −10 + 51i along c and 8.6 + 44i along b.", "The order of its spins splits polarisations that the structure makes alike, so its contrast between polarisations and any hyperbolic range may owe something to that order, and aren't given as values.", "The remaining notes are on the crystal's structure and ground state.", "DFT often gives a metal weak moments that the real one lacks, so this one's may not be real.", "In its magnetic order, a distortion strains the crystal by up to 2.4%, which is averaged out in the structure that is given."]}, "run_times": {"this_property": ["r²SCAN single point with independent-particle optics (10 atoms, 864 k-points, 127 bands, k·p interpolation between the k-points, spin-polarised): 1.7 min on 16 vCPUs (Intel Xeon)."]}}